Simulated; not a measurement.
{"formula": "C28H28N4O2S2", "space_group": "P-1", "property": "electric field gradients and quadrupole couplings", "method": {"name": "r²SCAN+rVV10", "program": "dft", "known_error": "In our tests on 74 crystals, 83 quadrupole couplings of various elements lay typically 10% from the measured ones, and within 25% four times in five, though small ones can be far off."}, "notes": ["The gradients are for atoms at rest. Vzz is the tensor's principal value of largest size. A coupling is the size of eQVzz/h, for the isotope's tabulated quadrupole moment Q (Stone, IAEA, INDC(NDS)-0833, 2021). A site's number counts its element's sites in the structure's order.", "Our tests had no ²H, and no ¹⁴N in a molecule. Where water or a CH₃, NH₃ or NH₄ group turns, a measured coupling is an average, and can be far smaller.", "The remaining notes are on the crystal's structure and ground state.", "In a crystal of molecules, the gap in r²SCAN+rVV10 was typically 35 to 45% narrower than by G₀W₀ in our tests."], "structure": {"cell": {"a": 7.727, "b": 9.159, "c": 9.52, "alpha": 73.49, "beta": 81.93, "gamma": 71.66}, "sites": [["C", "2i", 0.0431, 0.2791, 0.2593], ["C", "2i", 0.0728, 0.4366, 0.9977], ["C", "2i", 0.106, 0.1392, 0.3651], ["C", "2i", 0.1287, 0.2962, 0.1179], ["C", "2i", 0.1778, 0.6005, 0.3668], ["C", "2i", 0.2171, 0.9804, 0.8382], ["C", "2i", 0.2196, 0.8595, 0.966], ["C", "2i", 0.2753, 0.1683, 0.0937], ["C", "2i", 0.3008, 0.9449, 0.7085], ["C", "2i", 0.3055, 0.7026, 0.9617], ["C", "2i", 0.3277, 0.0322, 0.2067], ["C", "2i", 0.3873, 0.6651, 0.832], ["C", "2i", 0.3864, 0.787, 0.7044], ["C", "2i", 0.4018, 0.3569, 0.467], ["H", "2i", 0.041, 0.1239, 0.4751], ["H", "2i", 0.071, 0.6271, 0.7123], ["H", "2i", 0.0883, 0.5767, 0.4641], ["H", "2i", 0.1011, 0.6422, 0.2684], ["H", "2i", 0.1578, 0.4348, 0.8967], ["H", "2i", 0.154, 0.1039, 0.8394], ["H", "2i", 0.1561, 0.8879, 0.0675], ["H", "2i", 0.2445, 0.6871, 0.3735], ["H", "2i", 0.3042, 0.0397, 0.6103], ["H", "2i", 0.3058, 0.6069, 0.0597], ["H", "2i", 0.3478, 0.1755, -0.013], ["H", "2i", 0.3932, 0.8476, 0.4784], ["H", "2i", 0.4403, 0.9309, 0.1907], ["H", "2i", 0.4477, 0.5426, 0.8289], ["O", "2i", 0.3144, 0.4572, 0.3508], ["N", "2i", 0.2462, 0.0161, 0.3413], ["N", "2i", 0.4594, 0.7618, 0.5663], ["S", "2i", 0.3439, 0.3681, 0.6409]], "relaxed_in": "r²SCAN+rVV10", "starting_structure": "a measured one from the Crystallography Open Database"}, "values": {"sites": {"C1": {"Vzz_1e21_V_per_m2": 2.88, "asymmetry": 0.11}, "C2": {"Vzz_1e21_V_per_m2": 2.9, "asymmetry": 0.46}, "C3": {"Vzz_1e21_V_per_m2": 2.86, "asymmetry": 0.67}, "C4": {"Vzz_1e21_V_per_m2": 3.5, "asymmetry": 0.24}, "C5": {"Vzz_1e21_V_per_m2": 5.18, "asymmetry": 0.04}, "C6": {"Vzz_1e21_V_per_m2": 2.99, "asymmetry": 0.15}, "C7": {"Vzz_1e21_V_per_m2": 2.73, "asymmetry": 0.14}, "C8": {"Vzz_1e21_V_per_m2": 2.77, "asymmetry": 0.21}, "C9": {"Vzz_1e21_V_per_m2": 2.42, "asymmetry": 0.28}, "C10": {"Vzz_1e21_V_per_m2": 3.03, "asymmetry": 0.12}, "C11": {"Vzz_1e21_V_per_m2": 3.19, "asymmetry": 0.64}, "C12": {"Vzz_1e21_V_per_m2": 2.53, "asymmetry": 0.27}, "C13": {"Vzz_1e21_V_per_m2": -3.01, "asymmetry": 0.02}, "C14": {"Vzz_1e21_V_per_m2": -2.46, "asymmetry": 0.65}, "H1": {"Vzz_1e21_V_per_m2": 2.79, "asymmetry": 0.07, "isotope": "2H", "quadrupole_coupling_size_MHz": 0.193, "highest_NQR_line_MHz": 0.148}, "H2": {"Vzz_1e21_V_per_m2": 2.77, "asymmetry": 0.08, "isotope": "2H", "quadrupole_coupling_size_MHz": 0.191, "highest_NQR_line_MHz": 0.147}, "H3": {"Vzz_1e21_V_per_m2": 2.76, "asymmetry": 0.1, "isotope": "2H", "quadrupole_coupling_size_MHz": 0.191, "highest_NQR_line_MHz": 0.148}, "H4": {"Vzz_1e21_V_per_m2": 2.79, "asymmetry": 0.1, "isotope": "2H", "quadrupole_coupling_size_MHz": 0.192, "highest_NQR_line_MHz": 0.149}, "H5": {"Vzz_1e21_V_per_m2": 2.8, "asymmetry": 0.08, "isotope": "2H", "quadrupole_coupling_size_MHz": 0.193, "highest_NQR_line_MHz": 0.149}, "H6": {"Vzz_1e21_V_per_m2": 2.89, "asymmetry": 0.05, "isotope": "2H", "quadrupole_coupling_size_MHz": 0.2, "highest_NQR_line_MHz": 0.152}, "H7": {"Vzz_1e21_V_per_m2": 2.9, "asymmetry": 0.06, "isotope": "2H", "quadrupole_coupling_size_MHz": 0.2, "highest_NQR_line_MHz": 0.153}, "H8": {"Vzz_1e21_V_per_m2": 2.68, "asymmetry": 0.08, "isotope": "2H", "quadrupole_coupling_size_MHz": 0.185, "highest_NQR_line_MHz": 0.143}, "H9": {"Vzz_1e21_V_per_m2": 2.87, "asymmetry": 0.07, "isotope": "2H", "quadrupole_coupling_size_MHz": 0.199, "highest_NQR_line_MHz": 0.152}, "H10": {"Vzz_1e21_V_per_m2": 2.88, "asymmetry": 0.06, "isotope": "2H", "quadrupole_coupling_size_MHz": 0.199, "highest_NQR_line_MHz": 0.152}, "H11": {"Vzz_1e21_V_per_m2": 2.86, "asymmetry": 0.07, "isotope": "2H", "quadrupole_coupling_size_MHz": 0.198, "highest_NQR_line_MHz": 0.152}, "H12": {"Vzz_1e21_V_per_m2": 2.52, "asymmetry": 0.23, "isotope": "2H", "quadrupole_coupling_size_MHz": 0.174, "highest_NQR_line_MHz": 0.141}, "H13": {"Vzz_1e21_V_per_m2": 2.77, "asymmetry": 0.07, "isotope": "2H", "quadrupole_coupling_size_MHz": 0.192, "highest_NQR_line_MHz": 0.147}, "H14": {"Vzz_1e21_V_per_m2": 2.92, "asymmetry": 0.06, "isotope": "2H", "quadrupole_coupling_size_MHz": 0.202, "highest_NQR_line_MHz": 0.154}, "O": {"Vzz_1e21_V_per_m2": 16.8, "asymmetry": 0.47, "isotope": "17O", "quadrupole_coupling_size_MHz": 10.4, "highest_NQR_line_MHz": 3.0}, "N1": {"Vzz_1e21_V_per_m2": -8.62, "asymmetry": 0.24, "Vzz_axis": "at 58° to its shortest bond (to C)", "isotope": "14N", "quadrupole_coupling_size_MHz": 4.26, "highest_NQR_line_MHz": 3.46}, "N2": {"Vzz_1e21_V_per_m2": -6.58, "asymmetry": 0.64, "Vzz_axis": "at 89° to the line to its nearest atom, an H", "isotope": "14N", "quadrupole_coupling_size_MHz": 3.25, "highest_NQR_line_MHz": 2.96}, "S": {"Vzz_1e21_V_per_m2": 20.4, "asymmetry": 0.77, "isotope": "33S", "quadrupole_coupling_size_MHz": 34.2, "highest_NQR_line_MHz": 18.7}}}, "ground_state": {"method": "r²SCAN+rVV10", "program": "dft", "energy_above_hull_meV_per_atom": 204, "magnetic_order": "none"}, "notes_on_the_results": {"notes": ["By Löwdin's projections, N1's p orbital along the axis of Vzz holds 1.58 electrons, and the two across it 1.17 each on average; N2's p orbital along the axis of Vzz holds 1.56 electrons, and the two across it 1.24 each on average. These counts move charge from anions to cations, so they compare only between sites with like neighbours, and to about 0.03 electron. In our tests such counts followed large changes of a gradient, but not always those of about 10%."]}, "run_times": {"this_property": ["r²SCAN+rVV10 single point with electric field gradients (64 atoms, 72 k-points): 24 s on 16 vCPUs (AMD EPYC).", "r²SCAN+rVV10 single point (64 atoms, 72 k-points): 28 s on 16 vCPUs (AMD EPYC).", "Together these used 14 vCPU-minutes."]}}